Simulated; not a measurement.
{"formula": "Cs2AlU3O12", "space_group": "R-3m", "property": "optical response and colour of a metal", "method": {"name": "r²SCAN", "program": "dft", "known_error": "In our tests on 21 metals, its reflectance near 633 nm missed the measured one by 4 percentage points in the median, but by 19 to 28 in copper, TiN and AuAl₂, and in an earlier test by 38 in VN."}, "notes": ["The spectrum is that of independent particles, without local fields or spin–orbit coupling. The free electrons' damping isn't calculated, but taken as 0.1 eV. The transitions between bands are smeared by 0.1 eV, and their lifetimes, which would smooth peaks and dips, are left out.", "A reflectance is a flat surface's at normal incidence, and the colour is that of its mirror reflection in daylight. They and ε are means over polarisations. The film is free-standing and has that mean ε, and the sunlight is AM1.5G. The sphere is far smaller than the wavelength, and a value for a range is a mean over photon energy.", "The lowest plasmon is taken as the first energy at which ε₁ rises through zero with an ε₂ under 2, or under 5 if that zero is sharp. The strongest peak of energy loss can lie far higher."], "caution": "The crystal's structure or ground state is in some doubt; see the notes after the results.", "structure": {"cell": {"a": 7.915, "c": 17.249}, "sites": [["Cs", "6c", 0, 0, 0.373], ["Al", "3a", 0, 0, 0], ["U", "9d", 0.5, 0, 0.5], ["O", "18h", 0.1148, 0.8852, 0.9384], ["O", "18h", 0.1268, 0.8732, 0.1967]], "relaxed_in": "r²SCAN", "starting_structure": "a calculated one from the Alexandria database"}, "values": {"unscreened_plasma_energy_of_free_electrons_eV": 1.23, "least_unscreened_plasma_energy_over_polarisations_eV": 0.95, "polarisation_of_plasmon_and_onset": "along c", "lowest_plasmon_eV": 0.96, "interband_onset_eV": null, "width_of_clear_window_above_plasmon_eV": 2.19, "reflectance_percent": {"450 nm": 17, "550 nm": 12, "633 nm": 10, "650 nm": 10}, "permittivity_at_633_nm": {"ε1": 3.8, "ε2": 0.39}, "interband_ε2": {"0.5 eV": 2.5, "0.75 eV": 2.0, "1 eV": 0.9, "1.25 eV": 0.93, "1.5 eV": 0.84, "2 eV": 0.33, "3 eV": 1.4, "5 eV": 2.2}, "colour_CIELAB": {"L*": 42, "a*": 0, "b*": -10, "C*": 10}, "sunlight_absorbed_by_an_opaque_piece_percent": 86, "daylight_through_a_10_nm_film_percent": 93, "width_of_hyperbolic_range_eV": 0.0, "absorption_of_a_small_sphere_in_water_um2_per_um3": {"400 to 700 nm": 2.2, "700 to 1350 nm": 3.1}, "mean_interband_ε2_from_800_to_2500_nm": 1.4}, "ground_state": {"method": "r²SCAN", "program": "dft", "energy_above_hull_meV_per_atom": 55, "magnetic_order": "none"}, "notes_on_the_results": {"notes": ["The free electrons' plasma energy is 1.23 eV (1.0 across c and 1.7 along c). The plasmon is given for light polarised along c, where the crystal conducts best. With the transitions between bands, the lowest plasmon lies at 0.96 eV, where that polarisation's ε₁ rises through zero and ε₂, with the free electrons' part, is 0.78. By axis, the lowest plasmons are: none under 8 eV (a zero at 0.46 eV is too damped) across c and 0.96 eV along c.", "Up to 8 eV, the mean ε₂ of the transitions between bands has local peaks of 3.4 at 3.4 eV and 4.2 at 6.0 eV. For light polarised along c, the ε₂ of the transitions between bands is already over 1 at 0.3 eV, the lowest energy that is looked at, so no onset is given. But it falls under 1 higher up. Counting only energies below 5 eV, it stays there longest from 0.88 eV, and that stretch ends at 3.15 eV. It stays under 1 from the plasmon up to 3.15 eV, which is a clear window of 2.19 eV.", "Between 0.5 and 5 eV, a small sphere of it in water absorbs with its most prominent peak at 0.79 eV, where its cross-section for each volume is 11 μm² per μm³ and ε is −1.9 + 2.4i for the polarisation that absorbs most. By 5 eV that cross-section has risen further, to 21. The sphere's plasmon needs ε₁ near −3.5 and a small ε₂.", "From 0.47 eV to 0.95 eV, ε₁ is negative for one polarisation and positive for another. But to count as hyperbolic it has to be larger in size than ε₂ in both, and no such range is 0.05 eV wide. Within that stretch it comes nearest at 0.67 eV, where ε is 2.0 + 2.4i across c and −2.9 + 3.6i along c.", "Correlation, which makes the electrons of a narrow f band heavier, is left out, so the real plasma energies are probably lower. r²SCAN misplaces the f levels of uranium, so the transitions from or to them are unreliable.", "The remaining notes are on the crystal's structure and ground state.", "The ground state's Fermi level lies about 0.2 eV below a gap of about 2.0 eV, with 1 hole between them for every 18 atoms.", "By the formula's charges, its anions' p bands have holes, which r²SCAN tends to spread too far. A real crystal would probably trap those, on single anions or between two, and so have a gap."]}, "run_times": {"this_property": ["r²SCAN single point with independent-particle optics (18 atoms, 6×6×6 k-mesh, 196 bands, k·p interpolation between the k-points): 3.6 min on 4 vCPUs (Intel Xeon)."]}}